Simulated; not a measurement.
{"formula": "Ac2Mn2S5", "space_group": "C2/m", "property": "band gap", "method": {"name": "HSE06, without phonons or spin–orbit coupling, but for the values that name the coupling", "program": "dft", "known_error": "In our tests on eight chalcogenides of divalent manganese, HSE06 missed the measured gap by 0.3 eV on average, and was about 1 eV too narrow in the one oxide."}, "notes": ["Whether the gap is direct is judged in the zone of the magnetic cell, which is twice as large as the crystal's primitive cell and folds its bands.", "That is with the moments along c, and is only an estimate, since a magnet's band edges may be other states in the two methods.", "The remaining notes are on the crystal's structure and ground state.", "r²SCAN can choose the wrong magnetic order, or give one to a crystal that really has none."], "values": {"band_gap_eV": 2.01, "gap_type": "indirect", "least_direct_gap_eV": 2.25, "band_gap_with_spin_orbit_eV": 2.02}, "structure": {"cell": {"a": 13.329, "b": 4.158, "c": 8.066, "beta": 109.44}, "sites": [["Mn", "4i", 0.0591, 0, 0.7121], ["Ac", "4i", 0.3311, 0, 0.7927], ["S", "2a", 0, 0, 0], ["S", "4i", 0.127, 0, 0.4499], ["S", "4i", 0.3372, 0, 0.1778]], "relaxed_in": "r²SCAN", "starting_structure": "a calculated one from the Alexandria database"}, "ground_state": {"method": "r²SCAN", "program": "dft", "energy_above_hull_meV_per_atom": 9, "band_gap_eV": 1.25, "band_gap_with_spin_orbit_eV": 1.26, "magnetic_order": "antiferromagnetic"}, "notes_on_the_results": {"notes": ["The gap with spin–orbit coupling is HSE06's, plus the 0.01 eV that the coupling adds to the gap in r²SCAN on this structure."]}, "run_times": {"this_property": ["HSE06 single point with band energies (18 atoms, 12 k-points, bands at 8 k-points, spin-polarised): 39 s on 32 vCPUs (Intel Xeon)."]}}